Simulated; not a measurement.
{"formula": "SnTaS2", "space_group": "P6_3/mmc", "property": "plasma frequency and Fermi velocity", "method": {"name": "r²SCAN", "program": "The DFT code and BoltzTraP2 26.3.1", "known_error": "In our tests on 28 metals, its plasma frequencies missed the measured ones by 13% in the median and were mostly too high, most of all in the magnets Fe and FeSn, at 1.7 and 2.6 times the measured."}, "notes": ["BoltzTraP2 interpolated the bands from 735 irreducible k-points. The sums over the Fermi surface are at 300 K, without spin–orbit coupling. The plasma frequency is Drude's, unscreened. All electrons are taken to have one mean free path λ, which isn't calculated. Correlations that make electrons heavier are left out."], "structure": {"cell": {"a": 3.328, "c": 17.54}, "sites": [["Sn", "2a", 0, 0, 0], ["Ta", "2c", "1/3", "2/3", 0.25], ["S", "4e", 0, 0, 0.1616]], "relaxed_in": "r²SCAN", "starting_structure": "a measured one from the Crystallography Open Database"}, "values": {"plasma_frequency_eV": 4.34, "rms_fermi_velocity_1e5_m_per_s": 8.27, "resistivity_times_mean_free_path_1e-16_ohm_m2": 25.3, "lowest_plasma_frequency_eV": 2.54, "highest_plasma_frequency_eV": 5.0, "resistivity_times_mean_free_path_along_best_axis_1e-16_ohm_m2": 19.3, "resistivity_times_mean_free_path_along_worst_axis_1e-16_ohm_m2": 65.4}, "ground_state": {"method": "r²SCAN", "program": "dft", "energy_above_hull_meV_per_atom": 2, "magnetic_order": "none"}, "notes_on_the_results": {"notes": ["The plasma frequency is 5.00 eV in the ab plane and 2.54 along c, with a root mean square of 4.34.", "The resistivity times λ is 19.3 × 10⁻¹⁶ Ω m² in the ab plane and 65.4 along c, with a harmonic mean of 25.3.", "The remaining notes are on the crystal's structure and ground state.", "Spin–orbit coupling takes the ground state's density of states at the Fermi level from 0.25 to 0.31 per eV per atom."]}, "run_times": {"this_property": ["r²SCAN single point with band energies, 2 runs (8 atoms, 432 k-points): 6 s (bands at 48 k-points) and 9 s (bands at 132 k-points) on 4 vCPUs (AMD EPYC).", "r²SCAN single point with band energies, 5 runs (8 atoms, 432 k-points): from 5 s to 10 s (both of those: bands at 320 k-points) on 16 vCPUs (AMD EPYC), summing to 40 s.", "BoltzTraP2, band interpolation and Boltzmann transport, 4 runs (8 atoms, 6 bands): from 12 s (48 irreducible k-points) to 16 s (735 irreducible k-points) on 4 vCPUs (Intel Xeon), summing to 55 s.", "Together these used 15 vCPU-minutes."]}}